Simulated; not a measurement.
{"formula": "GaAl2Te3", "space_group": "C2/m", "property": "band gap", "method": {"name": "HSE06, without phonons or spin–orbit coupling, but for the values that name the coupling", "program": "dft", "known_error": "In our tests on 150 semiconductors to which it gave 1 to 4 eV, HSE06 missed the measured gap by 0.3 eV on average, and was up to about 1 eV too narrow in ionic ones."}, "notes": ["HSE06's band edges were sought on its k-mesh, at points where the ground state's bands lie at or near their edges, and where its own levels pointed to a narrower gap. So a place that symmetry doesn't fix is usually taken from those bands, and is only rough.", "The change that spin–orbit coupling makes to the gap is from HSE06 made self-consistent with it.", "In our tests on 16 gaps under 4 eV, HSE06 with the coupling was 0.2 eV narrower than measured on average, and it can be 1 eV narrower in an ionic crystal.", "Coordinates of k are in the reciprocal axes of the conventional cell."], "structure": {"cell": {"a": 17.83, "b": 4.091, "c": 10.64, "beta": 105.42}, "sites": [["Ga", "4i", 0.1438, 0, 0.4163], ["Al", "4i", 0.2448, 0, 0.2966], ["Al", "4i", 0.4352, 0, 0.9126], ["Te", "4i", 0.1559, 0, 0.0535], ["Te", "4i", 0.1571, 0, 0.673], ["Te", "4i", 0.4546, 0, 0.6713]], "relaxed_in": "r²SCAN+rVV10", "starting_structure": "a calculated one from the Open Quantum Materials Database"}, "values": {"band_gap_eV": 1.97, "gap_type": "indirect", "valence_top_at": "near k = (0.83, 0, 0.11)", "conduction_bottom_at": "near k = (0.07, 0.39, 0.49)", "least_direct_gap_eV": 2.02, "least_direct_gap_at": "near k = (1.02, 0, −0.29)", "band_gap_with_spin_orbit_eV": 1.91, "least_direct_gap_with_spin_orbit_eV": 1.96}, "ground_state": {"method": "r²SCAN+rVV10", "program": "dft", "energy_above_hull_meV_per_atom": 2, "band_gap_eV": 1.6, "band_gap_with_spin_orbit_eV": 1.55, "magnetic_order": "none"}, "run_times": {"this_property": ["HSE06 single point with band energies, 2 runs (12 atoms): 21 s (36 k-points, bands at 7 k-points) and 21 s (15 k-points, bands at 3 k-points) on 16 vCPUs (AMD EPYC).", "HSE06+SOC single point with band energies (12 atoms, 15 k-points, bands at 3 k-points): 5.1 min on 32 vCPUs (Intel Xeon).", "Together these used 2.9 vCPU-hours."]}}